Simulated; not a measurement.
{"formula": "LaMgAg2In2", "space_group": "P-3m1", "property": "relaxed structure and formation energy", "method": {"name": "r²SCAN", "program": "dft", "known_error": "On alloys and other crystals with few anions or none in our tests, it missed measured formation enthalpies by 0.05 eV per atom and volumes by 1.5% on average. Its competing phases and elements may have used any of our builds. Put on one zero, their energies agreed within 0.13 meV per atom in nine of ten, but about one magnetic run in fifty ended in another state."}, "notes": ["A learned potential took the relaxation's first steps, and DFT finished it. No distortion of lower symmetry was looked for, except any that an order of spins or orbitals brings, so the crystal may be unstable against one.", "The hull is built from a list of measured and predicted phases of these elements, in the same method. Most of those were relaxed by a learned potential and then loosely by DFT, which in a few left the potential's cell as it was.", "In our tests the cohesive energies of 22 transition metals missed by 0.4 eV per atom on average, and a compound carries its elements' errors in proportion.", "The states at the Fermi level are averaged over about 0.1 eV.", "The formation energy is relative to double hcp La, hcp Mg, fcc Ag and tetragonal In.", "Our list of phases has no other structure of this formula, so none was compared."], "structure": {"cell": {"a": 4.717, "c": 7.434}, "sites": [["La", "1a", 0, 0, 0], ["Mg", "1b", 0, 0, 0.5], ["Ag", "2d", "1/3", "2/3", 0.3233], ["In", "2d", "1/3", "2/3", 0.7294]], "relaxed_in": "r²SCAN", "before_relaxation": {"source": "a calculated one from the Alexandria database", "space_group": "P-3m1", "cell": {"a": 4.815, "c": 7.184}, "sites": [["La", "1a", 0, 0, 0], ["Mg", "1b", 0, 0, 0.5], ["Ag", "2d", "1/3", "2/3", 0.307], ["In", "2d", "1/3", "2/3", 0.7371]]}}, "values": {"formation_energy_eV_per_atom": -0.369, "energy_above_hull_meV_per_atom": 50, "cohesive_energy_eV_per_atom": 3.07, "band_gap_eV": 0.0, "states_at_fermi_level_per_eV_per_atom": 0.59, "unenhanced_sommerfeld_coefficient_mJ_per_K2_per_mol_of_atoms": 1.4, "density_g_per_cm3": 7.06, "volume_Å3_per_atom": 23.87, "magnetic_order": "none", "dimensions_of_bonding": 3, "is_polar": false, "nearest_neighbours_Å": {"Ag–In": 2.75, "Mg–Ag": 3.02, "La–In": 3.39}, "neighbours": {"La": "6 In at 3.39 Å, 6 Ag at 3.63 Å and 2 Mg at 3.72 Å", "Mg": "6 Ag at 3.02 Å, 6 In at 3.21 Å and 2 La at 3.72 Å", "Ag": "4 In (3 at 2.75 and 1 at 3.02 Å), 3 Mg at 3.02 Å and 3 La at 3.63 Å", "In": "4 Ag (3 at 2.75 and 1 at 3.02 Å), 3 Mg at 3.21 Å and 3 La at 3.39 Å"}, "shortest_distances_of_other_pairs_Å": {"Ag–Ag": 3.78}, "lowest_mixture_of_other_formulas": [{"formula": "La2AgIn3", "space_group": "P3m1", "share_of_atoms": 0.333, "formation_energy_eV_per_atom": -0.631, "structure_is_from": "our own calculations"}, {"formula": "MgAg", "space_group": "Pm-3m", "share_of_atoms": 0.222, "formation_energy_eV_per_atom": -0.211, "structure_is_from": "the Materials Project"}, {"formula": "MgAg3", "space_group": "Cmcm", "share_of_atoms": 0.222, "formation_energy_eV_per_atom": -0.13, "structure_is_by_analogy": true}, {"formula": "LaIn3", "space_group": "P6_3/mmc", "share_of_atoms": 0.222, "formation_energy_eV_per_atom": -0.598, "structure_is_by_analogy": true}], "energy_above_that_mixture_meV_per_atom": 50}, "notes_on_the_results": {"notes": ["No lower state came from starting with parallel or opposed spins."]}, "run_times": {"relaxation_and_ground_state": ["The learned potential PET-MAD, first guess at the structure, which DFT may not use (6 atoms): 12 s on 4 vCPUs (Intel Xeon).", "r²SCAN single point, 7 runs: from 7 s (6 atoms, 288 k-points, light settings) to 17 s (12 atoms, 144 k-points, spin-polarised, light settings) on 4 vCPUs (AMD EPYC), summing to 79 s.", "r²SCAN single point, 2 runs (12 atoms, 144 k-points, spin-polarised, light settings): 12 to 13 s each on 16 vCPUs (AMD EPYC).", "r²SCAN relaxation (6 atoms, 320 k-points, 6 steps): 17 s on 4 vCPUs (AMD EPYC).", "r²SCAN single point with band energies (6 atoms, 450 k-points, bands at 190 k-points): 22 s on 4 vCPUs (AMD EPYC).", "Together these used 15 vCPU-minutes."]}}